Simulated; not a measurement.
{"formula": "WMoF6", "space_group": "R-3", "property": "infrared spectrum", "method": {"name": "r²SCAN+U (U = 3 eV on W and 2.7 eV on Mo), from the harmonic vibrations at Γ and the Born charges, with those charges from Berry phases, and with the electronic permittivity in HSE06", "program": "dft", "known_error": "In our tests of r²SCAN on 200 measured infrared and Raman lines of 41 crystals, half of the frequencies were within 1.6% and nine in ten within 7%, soft ones worst, but no intensity was compared with a measurement; none of those tests was on a magnet."}, "notes": ["In our tests HSE06's electronic permittivity was 5% below the measured one in MnO, and 7 to 25% below PBEsol+U's in four oxides.", "By symmetry, the optical modes are 3Ag + 3Eg, seen in Raman spectra alone; and 4Au + 4Eu, seen in infrared spectra alone.", "Only a few kinds of bond are examined in naming a mode's motion, so it may also stretch others.", "The lines are at their harmonic, transverse frequencies. Stability away from Γ wasn't calculated. Intensities are areas, averaged over directions and for a mole of the formula as it's written. A relative one has the largest as 100, and is null where symmetry forbids the line. Brackets give the direction of the field that is absorbed. Only the main shares of the kinetic energy are given.", "The values leave out spin–orbit coupling.", "The remaining notes are on the crystal's structure and ground state.", "The gap in r²SCAN+U may be too narrow, but a U on Mo or W can also open a gap in a crystal that is really a metal.", "The magnetic orders were compared without spin–orbit coupling, which is strong on W, and can change which is lowest.", "r²SCAN+U can choose the wrong magnetic order, or give one to a crystal that really has none."], "values": {"infrared_active_lines": 8, "strongest_line_cm-1": 477, "its_intensity_km_per_mol": 1480, "total_intensity_km_per_mol": 2618, "highest_polar_longitudinal_frequency_cm-1": 619, "lines": [{"frequency_cm-1": 117, "symmetry": "Eg", "relative_intensity": null, "raman_active": true, "kinetic_energy": "F 100%"}, {"frequency_cm-1": 170, "symmetry": "Eu (⊥ c)", "relative_intensity": 2, "raman_active": false, "kinetic_energy": "F 56%, W 27%, Mo 16%"}, {"frequency_cm-1": 182, "symmetry": "Ag", "relative_intensity": null, "raman_active": true, "kinetic_energy": "F 100%"}, {"frequency_cm-1": 188, "symmetry": "Eu (⊥ c)", "relative_intensity": 0, "raman_active": false, "kinetic_energy": "F 69%, Mo 23%"}, {"frequency_cm-1": 188, "symmetry": "Au (∥ c)", "relative_intensity": 0, "raman_active": false, "kinetic_energy": "F 51%, W 29%, Mo 20%"}, {"frequency_cm-1": 215, "symmetry": "Au (∥ c)", "relative_intensity": 3, "raman_active": false, "kinetic_energy": "F 82%, Mo 16%"}, {"frequency_cm-1": 248, "symmetry": "Ag", "relative_intensity": null, "raman_active": true, "kinetic_energy": "F 100%"}, {"frequency_cm-1": 252, "symmetry": "Eg", "relative_intensity": null, "raman_active": true, "kinetic_energy": "F 100%"}, {"frequency_cm-1": 333, "symmetry": "Eu (⊥ c)", "relative_intensity": 7, "raman_active": false, "kinetic_energy": "F 60%, Mo 25%"}, {"frequency_cm-1": 339, "symmetry": "Au (∥ c)", "relative_intensity": 0, "raman_active": false, "kinetic_energy": "F 54%, Mo 28%, W 18%"}, {"frequency_cm-1": 477, "symmetry": "Eu (⊥ c)", "relative_intensity": 100, "raman_active": false, "kinetic_energy": "F 85%", "motion": "stretches Mo–F and W–F"}, {"frequency_cm-1": 483, "symmetry": "Au (∥ c)", "relative_intensity": 64, "raman_active": false, "kinetic_energy": "F 84%", "motion": "stretches Mo–F and W–F"}, {"frequency_cm-1": 532, "symmetry": "Eg", "relative_intensity": null, "raman_active": true, "kinetic_energy": "F 100%", "motion": "stretches W–F and Mo–F"}, {"frequency_cm-1": 617, "symmetry": "Ag", "relative_intensity": null, "raman_active": true, "kinetic_energy": "F 100%", "motion": "stretches W–F and Mo–F"}]}, "structure": {"cell": {"a": 5.159, "c": 14.804}, "sites": [["W", "3a", 0, 0, 0], ["Mo", "3b", 0, 0, 0.5], ["F", "18f", -0.0006, 0.3571, 0.2493]], "relaxed_in": "r²SCAN+U (U = 3 eV on W and 2.7 eV on Mo)", "starting_structure": "a calculated one from the Alexandria database"}, "ground_state": {"method": "r²SCAN+U", "program": "dft", "energy_above_hull_meV_per_atom": 0, "magnetic_order": "ferrimagnetic"}, "notes_on_the_results": {"notes": ["The Born charges, as means over directions and each element's atoms, are 3.40 for W, 3.59 for Mo and −1.17 for F. A line's dipole needn't follow from the mean Born charges, since their principal values run from −2.46 to −0.46 for F."]}, "run_times": {"this_property": ["r²SCAN+U finite-difference Γ-point phonons with their ground state (8 atoms, 98 k-points, spin-polarised): 36 s on 16 vCPUs (AMD EPYC).", "r²SCAN+U single point with Berry-phase polarisation, 9 runs (8 atoms, 5×5×5 k-mesh, spin-polarised): 9 to 27 s each on 4 vCPUs (AMD EPYC), summing to 3.5 min.", "HSE06 single point (8 atoms, 25 k-points, spin-polarised): 8 s on 16 vCPUs (AMD EPYC).", "HSE06 DFPT permittivity and Born charges with their ground state (8 atoms, 25 k-points, further k-points of its own for the field's response, spin-polarised): 73 s on 16 vCPUs (AMD EPYC).", "Together these used 45 vCPU-minutes."]}}